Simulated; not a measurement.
{"formula": "Zr3AlN", "space_group": "Cmcm", "property": "core-level binding energy in X-ray photoemission", "of": {"line": "Zr 3d5/2"}, "method": {"name": "HSE06 without the valence electrons' spin–orbit coupling, with a core electron lifted to the Fermi level on one atom in a supercell of 50 atoms, and the valence electrons relaxed (ΔSCF)", "program": "dft", "known_error": "In our tests without moments, this calculation in HSE06 put 15 measured lines of elements past Ti too low by 0.4 to 2.8 eV, so only differences between one element's crystals should be set against measurements."}, "notes": ["The sites of Zr are numbered as the structure lists them, and a value without a site is the mean over its atoms.", "The energies are the calculation's own, with no measured line to set their scale. In the supercell, the DFT code's search for a lower state of the electrons was off. Satellites, vibrations and surfaces are left out."], "values": {"binding_energy_from_the_fermi_level_eV": 177.92, "binding_energy_from_the_fermi_level_by_site_eV": {"Zr1": 177.98, "Zr2": 177.9}, "counted_from": "the Fermi level"}, "structure": {"cell": {"a": 3.37, "b": 11.54, "c": 8.996}, "sites": [["Zr", "4c", 0, 0.0451, 0.25], ["Zr", "8f", 0, 0.3733, 0.0422], ["Al", "4c", 0, 0.7474, 0.25], ["N", "4a", 0, 0, 0]], "relaxed_in": "r²SCAN", "starting_structure": "a calculated one from the Materials Project"}, "ground_state": {"method": "r²SCAN", "program": "dft", "energy_above_hull_meV_per_atom": 0, "magnetic_order": "none"}, "notes_on_the_results": {"notes": ["The same calculation in plain r²SCAN gives a mean of 179.26 eV. Part of that difference is the core's own, and alike in all of the element's crystals."]}, "run_times": {"this_property": ["HSE06 single point (10 atoms, 180 k-points): 2.3 min on 16 vCPUs (AMD EPYC).", "HSE06 ΔSCF core-level binding energy from a ground state and a spin-polarised core-hole run, 2 runs (50 atoms, 36 k-points): 19 to 67 min each on 32 vCPUs.", "r²SCAN single point (10 atoms, 180 k-points): 6 s on 4 vCPUs (AMD EPYC).", "r²SCAN ΔSCF core-level binding energy from a ground state and a spin-polarised core-hole run, 2 runs (50 atoms, 36 k-points): 2.5 to 2.9 min each on 16 vCPUs (AMD EPYC).", "Together these used 48 vCPU-hours."]}}